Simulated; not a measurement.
{"formula": "GeSi7", "space_group": "P-43m", "property": "Pockels effect", "method": {"name": "r²SCAN perturbation theory for χ⁽²⁾, the Raman tensors, the Born charges and the vibrations at Γ, in a clamped cell at 0 K and at low optical frequency", "program": "The DFT code, with our own scripts for combining those by Veithen, Gonze and Ghosez's formula", "known_error": "The error of these figures isn't known, since our tests against measurement counted no such run."}, "notes": ["A direction in square brackets is a lattice vector's."], "caution": "Some of these results are doubtful; see the notes after them.", "values": {"largest_r_pm_per_V": null, "largest_n3r_pm_per_V": null, "largest_n3r_over_the_permittivity_along_the_field_pm_per_V": null}, "structure": {"cell": {"a": 5.469}, "sites": [["Ge", "1a", 0, 0, 0], ["Si", "3c", 0, 0.5, 0.5], ["Si", "4e", 0.2525, 0.2525, 0.2525]], "relaxed_in": "r²SCAN", "starting_structure": "a calculated one from the Materials Project"}, "ground_state": {"method": "r²SCAN", "program": "dft", "energy_above_hull_meV_per_atom": 4, "magnetic_order": "none"}, "notes_on_the_results": {"notes": ["This run failed a check, so its figures are only in these notes, as calculated, and aren't given as values. In r²SCAN the least direct gap is only 0.59 eV, which is too small for us to rely on a response of third order.", "The electrons' response keeps r²SCAN's own gap, which is about 0.6 eV on its k-mesh, though a mesh can miss the band edges. The cell is clamped, as above its acoustic resonances, so the part that a piezoelectric strain adds is left out.", "r in pm/V, with its electrons' and its ions' parts in brackets, and x, y and z along a, b and c: r₄₁ = −0.14 (−0.12, −0.02), and symmetry gives the rest.", "The largest coefficient for any polarisation of the light and direction of the field is 0.16 pm/V, for light polarised along [111] and a field along [111]. The clamped permittivity along that field is 12.0.", "Of that coefficient, taken as positive, the electrons give +0.14 pm/V and the ions +0.02. The ions' largest parts come from the vibrations at 507 cm⁻¹ (+0.01 pm/V, with its kinetic energy 99% on Si) and 440 cm⁻¹ (+0.01 pm/V, with 98% on Si).", "The electrons' refractive index n at low frequency is 3.471. A field E changes the refractive index n by −n³rE/2.", "The product n³r reaches 6.53 pm/V, for about the same light and field as r.", "The ratio of n³r to the clamped permittivity along the field reaches 0.54 pm/V, for about the same light and field as r.", "The remaining notes are on the crystal's structure and ground state.", "At its size, the gap in r²SCAN is typically 20 to 40% too narrow, by our tests, and can be under half the real one."]}, "run_times": {"this_property": ["r²SCAN DFPT Raman tensors and χ⁽²⁾ with their ground state (8 atoms, 5×5×5 k-mesh, 8×8×8 k-mesh for the density and further k-points of its own for the field's response): 53 s on 16 vCPUs (AMD EPYC).", "r²SCAN DFPT Γ-point phonons, permittivity and Born charges with their ground state (8 atoms, 256 k-points, 256-point k-mesh for the density and further k-points of its own for the field's response): 77 s on 4 vCPUs (Intel Xeon 6975P-C).", "Together these used 19 vCPU-minutes."]}}